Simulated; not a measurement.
{"title": "A matched pair for the selective deposition of Mo: Mo(NMe₂)₄, with no inhibitor, on Mo(110) and on hydroxylated Si₃N₄", "precursor": "Mo(NMe₂)₄ [tetrakis(dimethylamido)molybdenum]", "co-reactant": "H₂ [hydrogen]", "series": ["Selective deposition: each precursor, with no inhibitor, on two surfaces. The first is bare Mo(110), and the second is β-Si₃N₄(0001) with 6.0 OH and 6.0 NH per nm²", "Selective deposition: Mo(NMe₂)₄ [tetrakis(dimethylamido)molybdenum], with no inhibitor, on two surfaces. The first is bare Mo(110), and the second is each member in turn"], "method": "Plane-wave PAW DFT, on periodic slabs. Learned potentials quenched any glass and proposed the poses and paths, and r²SCAN+rVV10 refined the lowest, so it gives the structures, bond lengths and charges. The other functionals' energies are single points on those structures, with hybrids only where the slab has a gap. A lower pose or path may exist, and only a few sorts of first reaction were searched.", "known_errors": "Such calculations failed our test of whether they predict a measured selectivity. A kinetic rule, which we fixed beforehand, turned their energies into a call of growth on one surface, on the other, or with no selectivity. It was right for 22 of 50 published cases (44%), where always saying “no selectivity” is right for 25. Of the 25 selective cases it got 6 and had 3 backwards, and it called 9 of the other 25 selective. Where all the functionals agreed it was right for 19 of 38. On 24 further cases it got 11, as does that same guess. This tests the slabs, the energies and that rule together, and says nothing of any one energy's accuracy. The simpler comparisons of rates that are given here weren't tested themselves, and neither they nor the methods' agreement should be read as a forecast of whether or where a film grows. Each surface is one small, ideal patch, which is taken to stay as it is. A rate is that of the most reactive site that was found, however scarce, so a face with few such sites can seem as reactive as one with many. Steps, grain boundaries, dirt, later reactions, the precursor's decomposition in the gas and the growth of nuclei are left out, so a ratio of first steps' rates isn't a film's selectivity. This method's transition states missed our check against measurements: r²SCAN+rVV10 put 18 of 19, mostly of small molecules on silicon and metals, lower against the gas than experiments do, and was off by 0.38 eV on average (76% of their mean size, or 3.7 decades in a rate at 250 °C), and rev-vdW-DF2 by 0.30 eV (59%). A second check judged r²SCAN+rVV10's mean errors by pass marks that we fixed beforehand. Its measurements are mostly of small molecules, and its desorptions mostly of weakly bound ones, near 200 K. The 55 free-energy barriers to desorption from metals were 22% off, mostly too high, which passes, but is no better than guessing one value for all (rev-vdW-DF2 was 30% off, mostly too low, and misses). Without Au and Ag r²SCAN+rVV10's error is 32%, which would miss. The 31 on bare oxides and graphite were 18% off, which passes (rev-vdW-DF2 was 29% off, and misses). The 20 prefactors of desorption were 1.5 decades off, mostly too high, which only just passes, but is no better than guessing one value for all. The 16 free-energy barriers to a first reaction on metals were 26% off, mostly too low, which misses (rev-vdW-DF2 was 26% off, mostly too low, and misses). The 14 free-energy barriers to a layer's decomposition on metals were 51% off, mostly too high, which misses, and is no better than guessing one value for all (rev-vdW-DF2 was 50% off, and misses). The worst was four times too high, in a perfect layer that left its fragments no free site, and 3 more layers gave no value. The 10 chances that a precursor reacts at a collision were 4.2 decades off, too high in 8, which misses, and is no better than guessing one value for all (rev-vdW-DF2 was 4.0 decades off, too high in 8, and misses). About half of those references are our estimates from the dose that saturates a face, whereas the calculation is for its best site. The 12 chances that H₂ or CH₄ reacts at a collision with a metal were 1.6 decades off, too high in 12, which passes (rev-vdW-DF2 was 1.0 decades off, too high in 10, and passes). The 43 full layers' densities were 27% off, which misses. On metals the outcome was right for 42 of 43 molecules that react on heating, and 18 of 27 that leave whole, which misses. Another 5 of its slowest cases hadn't ended. No rate was checked for a precursor of Mo, Ru or Hf, on a native oxide, or for any precursor on a layer. The hydroxylated Si₃N₄ slab isn't in its lowest form. The values here count from the slab as it was prepared, unless they say otherwise.", "definitions": "Energies are electronic ones, in eV, with no zero-point term. A binding energy, a top and a reaction energy count from the surface and the molecule apart, and are negative where they lie lower. A reaction's top is its highest saddle, or what stands in for one, and its products may lie higher still. Its barrier is that top above the whole molecule's bound state, as it's given. No barrier was searched between that state and the gas or a path's start, so the desorption barrier is taken as the binding's size. A reaction's values are those of the site where its path was followed, and its product may lie lower at another. A table of the fastest reaction's rates takes each method's own fastest at each temperature. A star marks what is bound to the surface, and ·H a molecule or ligand that has taken up a hydrogen.", "rates": {"about": "Rates are by transition-state theory, from each named method's energies on r²SCAN+rVV10's structures, with a value for each temperature. The spread is the range of the methods' logarithms. rev-vdW-DF2 and optB88-vdW are close kin, so their agreement shows little. Gases are ideal, with their translation, rigid rotation, symmetry number and spin. Calculated vibrations are r²SCAN+rVV10's harmonic ones, of the whole molecule and of the surface's light atoms that it engages. A small imaginary one counts as real, and any under 50 cm⁻¹ is raised to that. Estimated vibrations come from a rule of ours, which turns a gas's rigid motions into soft vibrations and is fitted to calculated ones, so their prefactors are only typical ones. On 919 calculated states, most of them outside that fit, it misses the free energy's thermal part by 12% on average (about 13-fold in a rate at 280 °C), and by far more with bulky ligands, so it's shifted to match a like calculated state where there is one. Every site is taken to cover 0.2 nm², to match the calculated one, to ignore its neighbours and to trap each molecule that strikes it while it's empty. Desorption follows from that by detailed balance. “At once” marks a constant over kT/h, about 10¹³ s⁻¹, where this theory fails and no spread is given. A reaction's rate is how fast an unreacted site is converted for good, if that were its only reaction. A product can fall back until its by-product leaves, or until a further step uses it up, which is assumed to take a second. Only the time that a site spends unreacted is counted, so a rate can exceed that step's. An H atom that splits off an arriving molecule on a metal is assumed not to return. The rate includes the wait for a molecule, so it can't exceed the collisions, and methods that all reach that limit may still differ on the barrier. Tunnelling, other conformers and a weakly bound molecule's free gliding are left out, so the spread isn't the whole error. These are single steps on an ideal face, and not rates of growth.", "celsius": [150, 250, 350], "pressures_Pa": {"co-reactant": 100}}, "surfaces": {"Mo(110)": {"is": "bare Mo(110)", "work_function_eV": {"r²SCAN+rVV10": 4.74}}, "hydroxylated Si₃N₄": {"is": "β-Si₃N₄(0001) with 6.0 OH and 6.0 NH per nm²", "note": "The crystal's own narrow channels run straight through the slab, to its held back. Its lowest empty level lies at its back.", "slab's_band_edges_from_the_vacuum_eV": {"r²SCAN+rVV10": {"highest_filled": -6.61, "lowest_empty": -1.92}, "HSE06-D3(BJ)": {"highest_filled": -7.25, "lowest_empty": -2.17}}}}, "precursor_on_the_clean_surfaces": {"Mo(110)": {"cell": "1.12 nm², 64 atoms before the gas, 3×3 k-points and 510 eV", "doubts": ["Some of these results are doubtful; see the notes after them."], "whole_molecule": {"held_by": "4 bonds between its Mo and the face's Mo and 3 bonds between its N and the face's Mo", "shortest_distances_Å": {"its Mo to the face's Mo": 2.58, "its N to the face's Mo": 2.17}, "its_most_stretched_bond": "Mo–N, by 21%", "bader_charge_of_the_bound_molecule_e": -1.09, "binding_energy_eV": {"r²SCAN+rVV10": -4.32, "rev-vdW-DF2": -3.89, "optB88-vdW": -3.87, "spread": "0.45 eV (10%)"}, "vibrations": "calculated", "desorption": {"log10_prefactor_per_second_at_250_C": 22.2, "log10_rate_constant_per_second": {"r²SCAN+rVV10": [-28.9, -19.1, -12.5], "rev-vdW-DF2": [-23.8, -15.0, -9.1], "optB88-vdW": [-23.6, -14.8, -8.9], "spread": [4.3, 3.6]}}}, "fastest_reaction_by_r²SCAN+rVV10_at_250_C": {"equation": "Mo(NMe₂)₄ → C₈H₂₃MoN₄* + H*, by C–H scission", "doubts": ["Some of these results are doubtful; see the notes after them."], "sort": "scission of one of its C–H bonds", "lengths_at_its_top_Å": {"C–H, parting": 1.52}, "bader_charge_of_the_gas's_atoms_at_its_end_e": -1.89, "reaction_energy_eV": {"r²SCAN+rVV10": -5.67, "rev-vdW-DF2": -5.12, "optB88-vdW": -4.99, "spread": "0.68 eV (12%)"}, "vibrations": "calculated and estimated", "log10_prefactor_per_second_at_250_C": 13.0, "notes_on_the_results": {"doubts": ["Its reaction energy is that of a lower form of the product, to which no way was calculated."]}}, "other_reactions": [{"equation": "Mo(NMe₂)₄ → Mo(NMe₂)₃* + NMe₂*", "doubts": ["Some of these results are doubtful; see the notes after them."], "r²SCAN+rVV10": {"reaction_energy_eV": -5.16}, "notes_on_the_results": {"doubts": ["One of its bonds parts where no saddle was located, so its saddle is that of another stage."]}}], "notes_on_the_results": {"doubts": ["The bound molecule has a bond far longer than in the gas (Mo–N, by 21%), so it's only loosely called whole."]}}, "hydroxylated Si₃N₄": {"cell": "1.50 nm², 150 atoms before the gas, 1×1 k-points and 540 eV", "whole_molecule": {"held_by": "1 hydrogen bond between its N and the face's H", "shortest_distances_Å": {"its N to the face's H": 1.56}, "its_most_stretched_bond": "Mo–N, by 4%", "bader_charge_of_the_bound_molecule_e": 0.12, "binding_energy_eV": {"r²SCAN+rVV10": -0.9, "rev-vdW-DF2": -0.8, "optB88-vdW": -1.05, "HSE06-D3(BJ)": -0.95, "ωB97M-V": -0.87, "spread": "0.25 eV (28%)"}, "vibrations": "calculated", "desorption": {"log10_prefactor_per_second_at_250_C": 17.8, "log10_rate_constant_per_second": {"r²SCAN+rVV10": [8.0, 9.9, 11.1], "rev-vdW-DF2": [9.2, 10.8, 11.9], "optB88-vdW": [6.2, 8.5], "HSE06-D3(BJ)": [7.3, 9.4, 10.7], "ωB97M-V": [8.3, 10.2, 11.4]}}}, "fastest_reaction_by_r²SCAN+rVV10_at_250_C": {"equation": "O–H* + Mo(NMe₂)₄ → O–Mo(NMe₂)₃* + HNMe₂", "doubts": ["Some of these results are doubtful; see the notes after them."], "sort": "exchange of its NMe₂ with the face's O–H", "lengths_at_its_top_Å": {"O–H, parting": 1.15, "H–N, forming": 1.37, "Mo–O, forming": 2.5}, "reaction_energy_with_the_by_product_in_the_gas_eV": {"r²SCAN+rVV10": -0.97, "rev-vdW-DF2": -0.85, "optB88-vdW": -1.1, "HSE06-D3(BJ)": -1.12, "ωB97M-V": -1.07, "spread": "0.27 eV (28%)"}, "vibrations": "calculated and estimated", "log10_prefactor_per_second_at_250_C": 9.9, "notes_on_the_results": {"doubts": ["A constrained structure stands in for its transition state, so its rate is rough."]}}, "other_reactions": [{"equation": "N–H* + Mo(NMe₂)₄ → N–Mo(NMe₂)₃* + HNMe₂", "doubts": ["Some of these results are doubtful; see the notes after them."], "r²SCAN+rVV10": {"reaction_energy_with_the_by_product_in_the_gas_eV": -0.12}, "notes_on_the_results": {"doubts": ["Its saddle is DFT's version of a proposed path's top, and wasn't joined to the reactants and the product, so a higher one may lie on the way."]}}]}}, "co_reactant_on_the_clean_surface": {"Mo(110)": {"cell": "1.12 nm², 64 atoms before the gas, 3×3 k-points and 510 eV", "whole_molecule": {"held_by": "2 bonds between its H and the face's Mo", "shortest_distances_Å": {"its H to the face's Mo": 1.88}, "its_most_stretched_bond": "H–H, by 17%", "bader_charge_of_the_bound_molecule_e": -0.17, "binding_energy_eV": {"r²SCAN+rVV10": -0.5, "rev-vdW-DF2": -0.4, "optB88-vdW": -0.35, "spread": "0.15 eV (30%)"}, "vibrations": "calculated", "desorption": {"log10_prefactor_per_second_at_250_C": 14.5, "log10_rate_constant_per_second": {"r²SCAN+rVV10": [9.2, 10.2, 10.9], "rev-vdW-DF2": [10.3, 11.1, 11.7], "optB88-vdW": [10.9, 11.6, 12.1], "spread": [1.7, 1.4]}}}, "fastest_reaction_by_r²SCAN+rVV10_at_250_C": {"equation": "H₂ → H* + H*", "sort": "scission of its H–H bond", "lengths_at_its_top_Å": {"H–H, parting": 1.06}, "bader_charge_of_the_gas's_atoms_at_its_end_e": -0.98, "barrier_eV": {"r²SCAN+rVV10": 0.05, "rev-vdW-DF2": 0.07, "optB88-vdW": 0.08, "spread": "0.03 eV"}, "top_eV": {"r²SCAN+rVV10": -0.45, "rev-vdW-DF2": -0.34, "optB88-vdW": -0.27, "spread": "0.18 eV (40%)"}, "reaction_energy_eV": {"r²SCAN+rVV10": -1.62, "rev-vdW-DF2": -1.41, "optB88-vdW": -1.33, "spread": "0.29 eV (18%)"}, "vibrations": "calculated"}, "log10_rate_of_the_fastest_reaction_per_site_per_second": {"r²SCAN+rVV10": [6.3, 6.2, 6.2], "rev-vdW-DF2": [6.3, 6.2, 6.1], "optB88-vdW": [6.2, 6.2, 6.1], "spread": [0.1, 0.0, 0.1]}}}, "co_reactant_on_what_the_precursor_leaves_at_250_C": {"hydroxylated Si₃N₄": {"cell": "1.50 nm², 177 atoms before the gas, 1×1 k-points and 540 eV", "doubts": ["Some of these results are doubtful; see the notes after them."], "whole_molecule": {"held_by": "2 bonds between its H and the face's Mo", "shortest_distances_Å": {"its H to the face's Mo": 1.74}, "its_most_stretched_bond": "H–H, by 25%", "bader_charge_of_the_bound_molecule_e": -0.17, "binding_energy_eV": {"r²SCAN+rVV10": -0.06, "rev-vdW-DF2": 0.0, "optB88-vdW": 0.04, "HSE06-D3(BJ)": 0.22, "ωB97M-V": 0.26, "spread": "0.32 eV"}, "vibrations": "calculated", "desorption": {"log10_rate_constant_per_second": {"r²SCAN+rVV10": ["at once", "at once", "at once"], "rev-vdW-DF2": ["at once", "at once", "at once"], "optB88-vdW": ["at once", "at once", "at once"], "HSE06-D3(BJ)": ["at once", "at once", "at once"], "ωB97M-V": ["at once", "at once", "at once"]}}}, "fastest_reaction_by_r²SCAN+rVV10_at_250_C": {"equation": "Mo(NMe₂)₃* + H₂ → MoH(NMe₂)₂* + HNMe₂", "sort": "transfer of its hydrogen to the fragment's NMe₂", "lengths_at_its_top_Å": {"H–H, parting": 1.05, "H–N, forming": 1.33, "Mo–H, forming": 1.85}, "barrier_eV": {"r²SCAN+rVV10": 1.09, "rev-vdW-DF2": 1.08, "optB88-vdW": 1.11, "HSE06-D3(BJ)": 0.92, "ωB97M-V": 0.86, "spread": "0.25 eV (23%)"}, "top_eV": {"r²SCAN+rVV10": 1.04, "rev-vdW-DF2": 1.08, "optB88-vdW": 1.15, "HSE06-D3(BJ)": 1.14, "ωB97M-V": 1.12, "spread": "0.11 eV (11%)"}, "reaction_energy_with_the_by_product_in_the_gas_eV": {"r²SCAN+rVV10": 0.8, "rev-vdW-DF2": 0.8, "optB88-vdW": 0.91, "HSE06-D3(BJ)": 0.73, "ωB97M-V": 0.73, "spread": "0.18 eV (23%)"}, "desorption_barrier_of_the_by_product_eV": {"r²SCAN+rVV10": 0.57, "rev-vdW-DF2": 0.45, "optB88-vdW": 0.55, "HSE06-D3(BJ)": 0.52, "ωB97M-V": 0.66, "spread": "0.21 eV (37%)"}, "vibrations": "calculated", "log10_prefactor_per_second_at_250_C": 13.5}, "log10_rate_of_the_fastest_reaction_per_site_per_second": {"r²SCAN+rVV10": [-9.5, -7.0], "rev-vdW-DF2": [-7.4, -5.7], "optB88-vdW": [-10.8, -8.1, -6.2], "HSE06-D3(BJ)": [-10.7, -8.0, -6.2], "ωB97M-V": [-10.5, -7.8, -6.0]}, "notes_on_the_results": {"doubts": ["The bound molecule has a bond far longer than in the gas (H–H, by 25%), so it's only loosely called whole.", "D3's coefficients for Mo switch near these structures, by a step of about 0.10 eV for each such atom, so HSE06-D3(BJ)'s values are less sure."]}}}, "comparison": {"about": "These are calculated steps on ideal slabs, and no forecast of whether or where a film grows, even where the methods agree. A rule that we built on such steps called 22 of 50 published cases of selective deposition rightly (44%), where always saying “no selectivity” gets 25. What follows comes from the same states as the rates above. The precursor's uptake is how often an empty site gains it for at least a second. Where the bound molecule stays that long, every collision is assumed to count, less any that a calculated saddle before that state turns back. Otherwise it's the collisions times the chance of its likeliest reaction that leaves its central atom there. It has a range where a product can fall back or carry that atom off, or where the whole molecule, if it ignored its neighbours, would fill most sites but leaves within a second, as the further step that uses that state up takes a second or no time. Where r²SCAN+rVV10 has a by-product leave within that second, its calculated exit is the further step, and gives no range.", "log10_of_the_precursor's_uptake_on_Mo(110)_over_that_on_hydroxylated Si₃N₄": {"rev-vdW-DF2": [6.6, 6.9, 7.0], "optB88-vdW": [2.8, 3.8, 4.4]}, "at_250_C": "By r²SCAN+rVV10, on Mo(110) the precursor binds by 4.3 eV and stays, and is assumed to be taken up at every collision, which is an upper limit, as any barrier on its way in is left out. On Mo(110) its bound state already has a bond far longer than in the gas, and so is partly reacted. On hydroxylated Si₃N₄ the precursor is taken up by reacting (O–H* + Mo(NMe₂)₄ → O–Mo(NMe₂)₃* + HNMe₂), at very roughly 10^-1 s⁻¹. On hydroxylated Si₃N₄ the top is no saddle, so the rate is rough. Its calculated uptake is at least tenfold faster on Mo(110) by all 3 methods. It's over 1 s⁻¹ on both by optB88-vdW."}, "run_times": {"about": "Measured hours of all the calculations that this pair draws on, most of which other records share. A card is a GPU.", "programs": ["dft", "dft", "PET-MAD-S 1.6.0", "dft-python", "simple-dftd3 1.7"], "r²SCAN+rVV10": {"core_hours": 773.25}, "rev-vdW-DF2": {"core_hours": 53.85}, "optB88-vdW": {"core_hours": 50.36}, "HSE06-D3(BJ)": {"core_hours": 124.65, "card_hours": 0.01}, "ωB97M-V": {"core_hours": 230.11, "card_hours": 0.01}, "searches, and other runs": {"core_hours": 279.22, "card_hours": 0.14}}}